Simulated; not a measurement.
{"formula": "CuAu4Ga", "space_group": "Cmmm", "property": "band gap", "method": {"name": "HSE06, without phonons or spin–orbit coupling", "program": "dft", "known_error": "In our tests HSE06 closed several narrow gaps, of up to 0.3 eV, and an optical one of 0.75 eV. A zero can also be false where the real crystal has a lower symmetry."}, "structure": {"cell": {"a": 4.47, "b": 9.681, "c": 4.466}, "sites": [["Cu", "2a", 0, 0, 0], ["Au", "4i", 0, 0.3464, 0], ["Au", "4j", 0, 0.1529, 0.5], ["Ga", "2c", 0.5, 0, 0.5]], "relaxed_in": "r²SCAN", "starting_structure": "a calculated one from the Alexandria database"}, "values": {"band_gap_eV": 0.0, "band_gap_with_spin_orbit_eV": null}, "ground_state": {"method": "r²SCAN", "program": "dft", "energy_above_hull_meV_per_atom": 28, "band_gap_eV": 0.0, "band_gap_with_spin_orbit_eV": 0.0, "magnetic_order": "none"}, "notes_on_the_results": {"notes": ["HSE06 with spin–orbit coupling wasn't run, since so plain a metal would have no gap with it either.", "The remaining notes are on the crystal's structure and ground state.", "Started from a learned potential's guess instead, DFT relaxes the crystal into another form, with space group Cmmm and 16.12 Å³ per atom, which is 4 meV per atom lower."]}, "run_times": {"this_property": ["HSE06 single point with band energies (6 atoms, 162 k-points, bands at 11 k-points): 22 s on 16 vCPUs (AMD EPYC)."]}}